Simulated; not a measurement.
{"formula": "Pd3Cu2In2", "space_group": "C2/m", "property": "orbital make-up of the electronic states", "method": {"name": "r²SCAN, with Löwdin's projections of the states", "program": "our DFT code", "known_error": "In our tests on 61 crystals, our DFT code and VASP agreed within 0.05 eV on a centre and 1 point on a share nine times in ten, but another choice of orbitals often changes a share by 10 to 60% of itself, and typically moves a centre by 0.1 eV, or by 0.3 for an early metal's d and 0.7 for a metal's p."}, "notes": ["Our DFT code projects the states on free atoms' orbitals, made orthogonal by Löwdin's method, and our own script averages over energy, so counts and shares are approximate.", "A shell's centre is the mean energy of the middle 80% of its filled states, over all its element's atoms, and its marks are the means around their 10% and 90% points. Its count includes its share of the bonds, so a formally empty shell has one too.", "Energies are from the Fermi level, and states are counted down to −12 eV, or −17 for In 5s and In 5p. A shell may have gaps between its marks, so its centre is a mean and needn't be a level. Weight in a distant band can pull a mark far out, and the centre too.", "Densities of states are of both spins, and are converged to about 5%, except beside narrow peaks and in dips. Those at the Fermi level are averaged over about 0.1 eV, so beside a steep edge they take in its tail.", "The rest of the states lies in shells that aren't named, such as most elements' outer s, or in no orbital, as between the atoms. Most metals' empty p shells aren't projected on, so their neighbours' counts and shares take in part of that weight.", "These states are calculated without spin–orbit coupling, which would split In 5p."], "structure": {"cell": {"a": 8.421, "b": 4.173, "c": 6.281, "beta": 101.41}, "sites": [["Pd", "2a", 0, 0, 0], ["Pd", "4i", 0.4064, 0, 0.2894], ["Cu", "4i", 0.1246, 0, 0.4293], ["In", "4i", 0.2992, 0, 0.8292]], "relaxed_in": "r²SCAN", "starting_structure": "a calculated one from the Alexandria database"}, "values": {"filled_shells": {"Pd 4d": {"electrons_per_atom": 9.4, "centre_eV": -3.05, "lower_mark_eV": -4.7, "upper_mark_eV": -1.5}, "Cu 3d": {"electrons_per_atom": 9.8, "centre_eV": -2.71, "lower_mark_eV": -4.0, "upper_mark_eV": -1.7}, "In 5s": {"electrons_per_atom": 1.1, "centre_eV": -6.46, "lower_mark_eV": -8.7, "upper_mark_eV": -1.6}, "In 5p": {"electrons_per_atom": 2.2, "centre_eV": -3.72, "lower_mark_eV": -6.9, "upper_mark_eV": -0.6}}, "states_at_the_fermi_level_per_eV_per_atom": 0.33, "mean_states_per_eV_per_atom_in_ranges_from_the_fermi_level": {"−1.5 to 0 eV": 0.47, "−0.3 to 0 eV": 0.36, "0 to 0.3 eV": 0.31, "0 to 1.5 eV": 0.28}, "shares_at_the_fermi_level_percent": {"In 5p": 32, "Pd 4d": 29, "Cu 3d": 10, "In 5s": 9, "the rest": 20}, "states_at_the_fermi_level_per_eV_per_atom_of_its_element": {"Pd 4d": 0.22, "Cu 3d": 0.11, "In 5s": 0.1, "In 5p": 0.36}}, "ground_state": {"method": "r²SCAN", "program": "our DFT code", "energy_above_hull_meV_per_atom": 67, "magnetic_order": "none"}, "notes_on_the_results": {"notes": ["Within 1.5 eV of the Fermi level the density of states, per eV and atom and averaged over about 0.1 eV, is highest (1.31) at the lower end of that range. Within 1.5 eV of the Fermi level it is lowest (0.26) at +0.75 eV."]}, "run_times": {"this_property": ["Our DFT code, r²SCAN single point with density of states (7 atoms, 600 k-points, 3,564-point k-mesh for the density of states): 30 s on 16 vCPUs (AMD EPYC)."]}}